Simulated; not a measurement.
{"formula": "Ca5In2", "space_group": "Ibam", "property": "optical response and colour of a metal", "method": {"name": "r²SCAN", "program": "dft", "known_error": "In our tests on 21 metals, its reflectance near 633 nm missed the measured one by 4 percentage points in the median, but by 19 to 28 in copper, TiN and AuAl₂, and in an earlier test by 38 in VN."}, "notes": ["The spectrum is that of independent particles, without local fields or spin–orbit coupling. The free electrons' damping isn't calculated, but taken as 0.1 eV. The transitions between bands are smeared by 0.1 eV, and their lifetimes, which would smooth peaks and dips, are left out.", "A reflectance is a flat surface's at normal incidence, and the colour is that of its mirror reflection in daylight. They and ε are means over polarisations. The film is free-standing and has that mean ε, and the sunlight is AM1.5G. The sphere is far smaller than the wavelength, and a value for a range is a mean over photon energy."], "caution": "Some of these results are doubtful; see the notes after them.", "values": {"unscreened_plasma_energy_of_free_electrons_eV": null, "polarisation_of_plasmon_and_onset": "none, as they are those of the mean ε", "lowest_plasmon_eV": null, "interband_onset_eV": null, "reflectance_percent": {"450 nm": 58, "550 nm": 58, "633 nm": 58, "650 nm": 58}, "permittivity_at_633_nm": {"ε1": -6.2, "ε2": 15}, "interband_ε2": {"0.5 eV": 31, "0.75 eV": 33, "1 eV": 32, "1.25 eV": 30, "1.5 eV": 29, "2 eV": 15, "3 eV": 5.5, "5 eV": 3.2}, "plasmonic_quality_−ε1/ε2_at_633_nm": 0.4, "colour_CIELAB": {"L*": 81, "a*": -1, "b*": 0, "C*": 1}, "sunlight_absorbed_by_an_opaque_piece_percent": 42, "daylight_through_a_10_nm_film_percent": 32, "width_of_hyperbolic_range_eV": 0.0, "absorption_of_a_small_sphere_in_water_um2_per_um3": {"400 to 700 nm": 27, "700 to 1350 nm": 5.3}, "mean_interband_ε2_from_800_to_2500_nm": 31}, "structure": {"cell": {"a": 7.971, "b": 16.1, "c": 7.245}, "sites": [["Ca", "4a", 0, 0, 0.25], ["Ca", "8g", 0, 0.2336, 0.25], ["Ca", "8j", 0.1504, 0.4172, 0], ["In", "8j", 0.2461, 0.6232, 0]], "relaxed_in": "r²SCAN", "starting_structure": "a calculated one from the Alexandria database"}, "ground_state": {"method": "r²SCAN", "program": "dft", "energy_above_hull_meV_per_atom": 12, "magnetic_order": "none"}, "notes_on_the_results": {"notes": ["In this method it is a semimetal, whose few free carriers depend on how the Fermi level is smeared. Their plasma energy comes out about 1.3 eV (1.4 along a, 1.0 along b and 1.4 along c), which is too rough to count as a value, and the plasmon gets none either.", "Up to 8 eV, the mean ε₂ of the transitions between bands has local peaks of 34 at 0.8 eV and 4.4 at 5.6 eV. It is already over 1 at 0.3 eV, the lowest energy that is looked at, so no onset is given.", "At 633 nm, by axis, ε is −11 + 20i along a, −10 + 15i along b and 2.6 + 12i along c. Depending on the polarisation, it reflects 67% along a, 65% along b and 41% along c, a contrast of 25 points by the unrounded values.", "Between 0.5 and 5 eV, a small sphere of it in water absorbs with its most prominent peak at 4.64 eV, where its cross-section for each volume is 96 μm² per μm³ and ε is −1.9 + 3.5i for the polarisation that absorbs most. The sphere's plasmon needs ε₁ near −3.5 and a small ε₂.", "From 1.53 eV to 2.28 eV, ε₁ is negative for one polarisation and positive for another, and that is the widest of several such stretches. But to count as hyperbolic it has to be larger in size than ε₂ in both, and no such range is 0.05 eV wide. Within that stretch it comes nearest at 2.04 eV, where ε is −12 + 16i along a, −8.5 + 13i along b and 3.6 + 13i along c."]}, "run_times": {"this_property": ["r²SCAN single point with independent-particle optics (14 atoms, 128 k-points, 251 bands, k·p interpolation between the k-points): 4.9 min on 4 vCPUs (AMD EPYC)."]}}